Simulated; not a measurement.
{"formula": "YbCmV2O8", "space_group": "I-4m2", "property": "magnetic ordering temperature, exchange couplings and magnons", "method": {"name": "r²SCAN linear response, with a classical Monte Carlo", "program": "The DFT code and UppASD 6.0.2", "known_error": "Our tests had too few crystals with such spins to give its error."}, "notes": ["These values belong to the calculated collinear order, which may well not be the real one, and another order would have others.", "Because of the f moments of Cm and Yb, none of the figures below is given as a value.", "The spins are turned slightly, with all the electrons free to relax, and the energy is mapped on E = −Σ J e·e over pairs of unit vectors, so a positive J favours parallel spins.", "The response is on a k-mesh of 108 points, with 252 empty bands and a smearing of 0.05 eV.", "The Curie–Weiss temperature is much rougher than an ordering temperature, and can have the wrong sign where couplings compete.", "The remaining notes are on the crystal's structure and ground state.", "Nearly all the compounds of Cm from which the hull is built are copies of like elements' compounds, so a missing competing phase is likelier than usual.", "r²SCAN binds trivalent Yb too weakly, by about 0.6 eV for each Yb atom beyond its usual error, and divalent YbCl₂ by 0.4, in our tests against measurement. It also puts Yb's filled 4f levels too high, which narrows the gap of a compound of divalent Yb or closes it.", "Beside the open 4f shell of trivalent Ce, Eu or Yb, the gap in r²SCAN usually opens at the 4f levels, and was 4 to 8 times too narrow in our tests on five oxides.", "With spin–orbit coupling a gap in r²SCAN is usually too narrow, so it needn't be nearer the real one than the gap without.", "r²SCAN can choose the wrong magnetic order, or give one to a crystal that really has none."], "caution": "Some of these results are doubtful; see the notes after them.", "structure": {"cell": {"a": 7.175, "c": 6.316}, "sites": [["Yb", "2a", 0, 0, 0], ["Cm", "2c", 0, 0.5, 0.25], ["V", "2b", 0, 0, 0.5], ["V", "2d", 0, 0.5, 0.75], ["O", "8i", 0.1802, 0, 0.6762], ["O", "8i", 0.313, 0, 0.0817]], "relaxed_in": "r²SCAN", "starting_structure": "a guess, made by putting other elements into another crystal's structure, with its cell estimated from like compounds, by learned potentials and a fit to DFT's volumes"}, "values": {"curie_temperature_K": null}, "ground_state": {"method": "r²SCAN", "program": "dft", "energy_above_hull_meV_per_atom": 7, "magnetic_order": "ferrimagnetic"}, "notes_on_the_results": {"notes": ["In this calculation it is an insulator, with a gap of 0.23 eV. That is judged on a k-mesh, between whose points so narrow a gap may close. Its spins are Yb 0.97 and Cm 6.97 μB, with what they induce around them. Spin–orbit coupling is left out, and the functional describes the f moments of Cm and Yb badly, so what follows may be far from the truth.", "The chief couplings in meV, each with the first atom's number of such neighbours and how their spins lie: Yb–Cm −0.94 (4 at 3.92 Å, opposed), −0.20 (4 at 5.94 Å, opposed); Cm–Cm +0.12 (4 at 5.98 Å, parallel), 0.00 (4 at 5.98 Å, parallel), −0.10 (2 at 6.32 Å, parallel).", "All of one atom's couplings add up to: Yb +4.55, Cm +4.74 meV. In such a sum each counts as positive where it favours this order. The model fades them out between 7 and 14 Å, and each sum is of the faded ones, though the chief couplings are given whole. In the model, parallel spins lie 4.6 meV per spin above this order, with the structure held.", "In the model this order is stable against every small turn, so no spiral, canting or other order lies lower.", "In a classical Monte Carlo (UppASD) it orders at 13 K, against 18 K in mean field. The Curie–Weiss temperature is −4.2 K for these classical spins. In a ferrimagnet the Curie–Weiss temperature describes only the susceptibility far above the transition, and says little about the transition itself.", "Magnons, by UppASD's linear spin-wave theory without anisotropy: their band is 9.7 meV wide, and the stiffness D of ħω = Dq² is 9.7 meV Å², the geometric mean of three principal values that run from 8.2 to 11. That is an exchange stiffness A of 0.14 pJ/m.", "In our tests this response put near neighbours' couplings up to about 4 meV too far in favour of the order that it started from. With couplings as weak as these, that can decide whether the order is stable, and raise its temperature and its magnons' energies and speeds.", "With the same couplings, quantum spins that all had one S would have mean-field and Curie–Weiss temperatures (S + 1)/S times as large as these classical ones. But the model's moments differ in size, and if the real spins do too, no such factor holds."]}, "run_times": {"this_property": ["r²SCAN single point (24 atoms, 48 k-points, spin-polarised, light settings): 5.0 min on 4 vCPUs (Intel Xeon).", "r²SCAN single point with exchange couplings (24 atoms, 108 k-points, spin-polarised): 9.1 min on 16 vCPUs (AMD EPYC).", "UppASD, classical Heisenberg Monte Carlo temperature scan with the model's ground state and spin waves (4 spins and 272 couplings per cell, supercells of some thousands of spins): 18 s on 16 vCPUs (Intel Xeon).", "Together these used 2.8 vCPU-hours."]}}